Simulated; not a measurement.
{"formula": "BaCuSn4", "space_group": "Cmcm", "property": "plasma frequency and Fermi velocity", "method": {"name": "r²SCAN", "program": "The DFT code and BoltzTraP2 26.3.1", "known_error": "In our tests on 28 metals, its plasma frequencies missed the measured ones by 13% in the median and were mostly too high, most of all in the magnets Fe and FeSn, at 1.7 and 2.6 times the measured."}, "notes": ["BoltzTraP2 interpolated the bands from 1960 irreducible k-points. The sums over the Fermi surface are at 300 K, without spin–orbit coupling. The plasma frequency is Drude's, unscreened. All electrons are taken to have one mean free path λ, which isn't calculated. Correlations that make electrons heavier are left out.", "The remaining notes are on the crystal's structure and ground state.", "r²SCAN puts grey tin, the reference for Sn, about 0.1 eV per atom too far below white tin, the metal (against the real difference in Mehl et al., arXiv:2010.07168). So a metal's formation energy can be about 0.1 eV too high for each Sn atom, as our fit to measured intermetallics also finds, with a wide scatter. That changes its energy above the hull only where elemental Sn is a competing phase."], "values": {"plasma_frequency_eV": 4.66, "rms_fermi_velocity_1e5_m_per_s": 7.34, "resistivity_times_mean_free_path_1e-16_ohm_m2": 17.8, "lowest_plasma_frequency_eV": 4.51, "highest_plasma_frequency_eV": 4.8, "resistivity_times_mean_free_path_along_best_axis_1e-16_ohm_m2": 17.1, "resistivity_times_mean_free_path_along_worst_axis_1e-16_ohm_m2": 18.5}, "structure": {"cell": {"a": 4.625, "b": 19.162, "c": 7.269}, "sites": [["Ba", "4c", 0, 0.3857, 0.25], ["Cu", "4c", 0, 0.7125, 0.25], ["Sn", "4a", 0, 0, 0], ["Sn", "4c", 0, 0.5728, 0.25], ["Sn", "8f", 0, 0.1925, 0.0451]], "relaxed_in": "r²SCAN", "starting_structure": "a calculated one from the Alexandria database"}, "ground_state": {"method": "r²SCAN", "program": "dft", "energy_above_hull_meV_per_atom": 99, "magnetic_order": "none"}, "notes_on_the_results": {"notes": ["The plasma frequency is 4.80 eV along b, 4.65 along a and 4.51 along c, with a root mean square of 4.66. On their own k-mesh, these sums have 0.41 states per eV and atom at the Fermi level.", "The resistivity times λ is 17.1 × 10⁻¹⁶ Ω m² along b, 18.0 along c and 18.5 along a, with a harmonic mean of 17.8."]}, "run_times": {"this_property": ["r²SCAN single point with band energies, 10 runs (12 atoms, 162 k-points): from 13 s (bands at 51 k-points) to 49 s (bands at 980 k-points) on 16 vCPUs, summing to 5.2 min.", "BoltzTraP2, band interpolation and Boltzmann transport, 5 runs (12 atoms, 7 bands): from 4 s (51 irreducible k-points) to 22 s (1,960 irreducible k-points) on 4 vCPUs (Intel Xeon), summing to 45 s.", "Together these used 87 vCPU-minutes."]}}